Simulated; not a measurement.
{"formula": "C8H5LiO4", "space_group": "P2_1/c", "property": "effective masses", "method": {"name": "r²SCAN+rVV10 without spin–orbit coupling or phonons, as the bare bands' conductivity masses, averaged over each edge's carriers at 300 K", "program": "The DFT code and BoltzTraP2 26.3.1"}, "notes": ["A carrier's mass is the harmonic mean over directions.", "The distance to the next band is the least at one k-point, among the states within 0.1 eV of the edge.", "Coordinates of k are in the reciprocal axes of the conventional cell.", "The remaining notes are on the crystal's structure and ground state.", "The gap in r²SCAN+rVV10 is typically 20 to 30% too narrow, by our tests."], "caution": "Some of these results are doubtful; see the notes after them.", "values": {"electron_mass_mₑ": 4.7, "electron_masses_by_direction_mₑ": {"at 24° from a": 3.0, "along b": 4.7, "at 7° from [10−1]": 12}, "electron_density_of_states_mass_mₑ": 7.1, "effective_density_of_conduction_states_at_300_K_per_cm3": 4.7e+20, "conduction_bottom_at": "near k = (0.13, 0, −0.38)", "distance_to_the_next_conduction_band_eV": 0.0, "hole_mass_mₑ": 2.5, "hole_masses_by_direction_mₑ": {"at 10° from the normal to the bc plane": 1.0, "at 10° from c": 5.3, "along b": 34}, "hole_density_of_states_mass_mₑ": 4.8, "effective_density_of_valence_states_at_300_K_per_cm3": 2.6e+20, "valence_top_at": "zone-boundary point k = (0.5, 0, 0)", "distance_to_the_next_valence_band_eV": 0.0}, "structure": {"cell": {"a": 5.036, "b": 15.908, "c": 8.291, "beta": 88.6}, "sites": [["Li", "4e", 0.1996, 0.052, 0.0421], ["H", "4e", 0.0499, 0.1876, 0.1451], ["H", "4e", 0.0837, 0.5521, 0.9477], ["H", "4e", 0.1574, 0.1636, 0.694], ["H", "4e", 0.4213, 0.0397, 0.7504], ["H", "4e", 0.4336, 0.2383, 0.3265], ["C", "4e", -0.0019, 0.68, 0.8885], ["C", "4e", 0.0598, 0.7362, 0.4158], ["C", "4e", 0.1349, 0.6173, 0.9673], ["C", "4e", 0.2664, 0.7146, 0.5172], ["C", "4e", 0.3295, 0.6245, 0.5486], ["C", "4e", 0.3382, 0.6382, 0.0719], ["C", "4e", 0.4084, 0.7221, 0.093], ["C", "4e", 0.4655, 0.5731, 0.1709], ["O", "4e", 0.1631, 0.5692, 0.5113], ["O", "4e", 0.3446, 0.0878, 0.2428], ["O", "4e", 0.351, 0.4989, 0.1643], ["O", "4e", 0.4489, 0.1074, 0.8892]], "relaxed_in": "r²SCAN+rVV10", "starting_structure": "a measured one from the Crystallography Open Database"}, "ground_state": {"method": "r²SCAN+rVV10", "program": "dft", "energy_above_hull_meV_per_atom": 156, "magnetic_order": "none"}, "notes_on_the_results": {"notes": ["The remaining notes are on the crystal's structure and ground state.", "Its volume ends 5% smaller than in the measured structure from which it began."], "on_the_method": {"known_error": "We have no test on bands as narrow as its electrons', whose masses depend strongly on the functional, and whose real carriers often hop as small polarons, while in our tests the holes' masses of nine semiconductors were 13% off HSE06's."}}, "run_times": {"this_property": ["r²SCAN+rVV10 single point with band energies, 7 runs (72 atoms, 16 k-points): from 11 s (bands at 2 k-points) to 81 s (bands at 320 k-points) on 16 vCPUs (AMD EPYC), summing to 4.8 min.", "BoltzTraP2, band interpolation and Boltzmann transport (72 atoms, 10 bands, 534 irreducible k-points): 11 s on 4 vCPUs (AMD EPYC).", "Together these used 78 vCPU-minutes."]}}